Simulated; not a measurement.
{"formula": "ScTa2Pt9", "space_group": "P4/mmm", "property": "electric field gradients and quadrupole couplings", "method": {"name": "r²SCAN", "program": "dft", "known_error": "These runs use's own PAW data, which differ from the ground state's."}, "notes": ["The gradients are for atoms at rest. Vzz is the tensor's principal value of largest size. A coupling is the size of eQVzz/h, for the isotope's tabulated quadrupole moment Q (Stone, IAEA, INDC(NDS)-0833, 2021). A site's number counts its element's sites in the structure's order.", "Spin–orbit coupling is left out, which can move the gradients at and beside Ta and Pt. In our tests it moved some heavy elements' by next to nothing, and Bi's in Bi₂Se₃ by over half."], "caution": "Some of these results are doubtful; see the notes after them.", "values": {"sites": {"Sc": {"Vzz_1e21_V_per_m2": 0.47, "asymmetry": 0.0, "isotope": "45Sc", "quadrupole_coupling_size_MHz": 2.52, "highest_NQR_line_MHz": 0.54}, "Ta": {"Vzz_1e21_V_per_m2": 2.63, "asymmetry": 0.0, "isotope": "181Ta", "quadrupole_coupling_size_MHz": 201, "highest_NQR_line_MHz": 43.1}, "Pt1": {"Vzz_1e21_V_per_m2": -10.3, "asymmetry": 0.0, "Vzz_axis": "along c"}, "Pt2": {"Vzz_1e21_V_per_m2": 6.34, "asymmetry": 0.81, "Vzz_axis": "at right angles to c"}, "Pt3": {"Vzz_1e21_V_per_m2": -3.38, "asymmetry": 0.0, "Vzz_axis": "along c"}, "Pt4": {"Vzz_1e21_V_per_m2": -9.28, "asymmetry": 0.16, "Vzz_axis": "at right angles to c"}}}, "structure": {"cell": {"a": 3.967, "c": 11.969}, "sites": [["Sc", "1a", 0, 0, 0], ["Ta", "2g", 0, 0, 0.3294], ["Pt", "1c", 0.5, 0.5, 0], ["Pt", "2e", 0, 0.5, 0.5], ["Pt", "2h", 0.5, 0.5, 0.337], ["Pt", "4i", 0, 0.5, 0.1715]], "relaxed_in": "r²SCAN", "starting_structure": "a calculated one from the Alexandria database"}, "ground_state": {"method": "r²SCAN", "program": "dft", "energy_above_hull_meV_per_atom": 68, "magnetic_order": "none"}, "notes_on_the_results": {"notes": ["By Löwdin's projections in the DFT code, Pt1's d orbitals hold 9.03 electrons, and dxy + dx²−y² − (dxz + dyz)/2 − dz² is +0.04, with z along the axis of Vzz; Pt2's d orbitals hold 8.94 electrons, and dxy + dx²−y² − (dxz + dyz)/2 − dz² is +0.02, with z along the axis of Vzz; Pt4's d orbitals hold 8.97 electrons, and dxy + dx²−y² − (dxz + dyz)/2 − dz² is −0.04, with z along the axis of Vzz. These counts move charge from anions to cations, so they compare only between sites with like neighbours, and to about 0.03 electron. A positive imbalance makes Vzz more positive, but uneven p orbitals, which aren't counted, often outweigh it.", "The gradient at Pt1, Pt2, Pt3 and Pt4 is what is left of large parts that cancel.", "At Sc and Ta, a coarser mesh of k-points may change the gradient by up to a quarter, or by 0.04 × 10²¹ V/m² where it is small.", "We haven't compared a gradient at Pt1, Pt2, Pt3 and Pt4 with measurement, so the known error doesn't cover it.", "Where the asymmetry is near 1, Vzz's sign and axis say little."]}, "run_times": {"this_property": ["r²SCAN single point with electric field gradients (12 atoms, 1,014 k-points): 2.6 min on 4 vCPUs (Intel Xeon).", "r²SCAN single point with electric field gradients on a coarser k-mesh as a check (12 atoms, 486 k-points): 86 s on 4 vCPUs (Intel Xeon).", "r²SCAN single point (12 atoms, 486 k-points): 20 s on 4 vCPUs (AMD EPYC).", "Together these used 17 vCPU-minutes."]}}